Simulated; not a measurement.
{"formula": "Ag3Zr2F14", "space_group": "P-1", "property": "lattice thermal conductivity", "of": {"temperature_K": 300}, "method": {"name": "the phonons' Boltzmann equation with three-phonon, four-phonon and isotope scattering but none by spins, and wave-like tunnelling between branches, on forces from r²SCAN", "program": "The DFT code, phono3py 4.13 and FourPhonon 1.3, with our own scripts for the force constants", "known_error": "In our tests near 300 K, some in PBEsol, crystals that were too anharmonic for this method or had imaginary modes came out at 0.3 to 4 times the measured value."}, "notes": ["The crystal is taken as perfectly ordered, and any mixing of its elements on one kind of site, as in a solid solution, would usually lower the conductivity, and greatly if their masses differ widely.", "The forces are those of the antiferromagnetic state that was calculated, at 0 K. Heat that the spins carry is left out, and so is their scattering of phonons. That scattering would lower the lattice's part, above all where the spins are disordered. In our test at 300 K, MnF₂, MnO and MnTe, and NiO and Fe₂O₃ with a U, came out at 0.7 to 1.4 times their measured conductivities, but Cr₂O₃ at 3.4 times.", "An element's sites are numbered in the order in which the structure lists them.", "Wavevectors q are in the reciprocal axes of the conventional cell.", "The remaining notes are on the crystal's structure and ground state.", "r²SCAN can choose the wrong magnetic order, or give one to a crystal that really has none."], "caution": "Some of these results are doubtful; see the notes after them.", "values": {"conductivity_W_per_m_K": null}, "structure": {"cell": {"a": 5.647, "b": 5.703, "c": 9.253, "alpha": 87.9, "beta": 88.64, "gamma": 71.9}, "sites": [["Ag", "1a", 0, 0, 0], ["Ag", "2i", 0.1832, 0.1923, 0.6073], ["Zr", "2i", 0.4051, 0.4061, 0.214], ["F", "1b", 0, 0, 0.5], ["F", "1e", 0.5, 0.5, 0], ["F", "2i", 0.1556, 0.2868, 0.126], ["F", "2i", 0.1576, 0.5098, 0.3904], ["F", "2i", 0.1699, 0.7652, 0.1729], ["F", "2i", 0.3086, 0.8982, 0.8573], ["F", "2i", 0.3588, 0.419, 0.7113], ["F", "2i", 0.4957, 0.8614, 0.618]], "relaxed_in": "r²SCAN", "starting_structure": "a calculated one from the Materials Project"}, "ground_state": {"method": "r²SCAN", "program": "dft", "energy_above_hull_meV_per_atom": 25, "magnetic_order": "antiferromagnetic"}, "notes_on_the_results": {"notes": ["Those differ slightly, which adds to the error of any difference between the runs, and can by itself fail a check.", "The conductivity isn't settled, since at 300 K the calculated widths of its phonons are on average 10.5% of their frequencies, and we trust this perturbation theory only up to 8%. Without four-phonon scattering, whose calculated rates are unsure once they are so high, the mean width would be 6.6%. The fitted force constants give no imaginary phonon.", "The solution itself came to 1.16 W/(m K), as a mean over directions. That and the figures below may be far off, and count as no values. In our tests, crystals that were too anharmonic mostly came out at 0.4 to 0.9 times their measured conductivities, but CuI at 4 times. The force constants were fitted to the forces in 70 randomly displaced supercells, with Born charges found by perturbation theory with PBEsol+U, on the crystal as relaxed in that, with a U of 5 eV on Ag.", "By direction, the solution came to 1.11 W/(m K) along a, 1.26 along b and 1.06 along c, and its principal values are 0.87, 1.23 and 1.38. The lowest lies 41° from the normal to a and b.", "The heat capacity is 2.40 MJ/(m³ K). In displacements as large as classical thermal motion's, the cubic forces are 20% of the harmonic ones. The strongest bonds set that figure, which says little of a loosely held atom. Over all the modes, most of which carry little heat, the phonons' widths are on average 10.5% of their frequencies, and would be 6.6% without four-phonon scattering. Four-phonon collisions make 33% of the scattering of those that carry the heat.", "Half of the heat is carried by phonons below 55 cm⁻¹, and nine tenths below 352, in a spectrum that reaches 630. Half is carried by free paths of over 1.0 nm, in modes that hold 3.0% of the heat capacity. Half is carried by phonons that are faster than 1.9 km/s, and half by those that live longer than 0.66 ps. These medians follow whichever modes still carry the heat, so more scattering can raise them.", "By frequency, in steps of 50 cm⁻¹ from zero, the shares of the heat are 48, 14, 8, 5, 4, 6, 4, 4 and 2%, with 4% above 450. By branch, counted from the lowest at each wavevector, the first 6 carry 20, 21, 9, 2, 2 and 1%, and the other 51 together 45%.", "These are the 8 modes with the largest shares of the heat on this mesh of 405 wavevectors, each with its number of equivalent wavevectors, its frequency, speed and lifetime, and their joint share: branch 2 at q = (0, 0, 1/5), ×2, 18 cm⁻¹, 4.2 km/s, 7.1 ps, 3.5%; branch 2 at q = (1/9, 1/9, 0), ×2, 18 cm⁻¹, 4.2 km/s, 7.2 ps, 3.2%; branch 2 at q = (0, 1/9, 0), ×2, 20 cm⁻¹, 4.4 km/s, 5.1 ps, 2.4%; branch 2 at q = (1/9, 1/9, 1/5), ×2, 18 cm⁻¹, 3.7 km/s, 7.7 ps, 2.4%; branch 3 at q = (0, 0, 1/5), ×2, 31 cm⁻¹, 4.2 km/s, 2.9 ps, 1.5%; branch 1 at q = (0, 0, 1/5), ×2, 17 cm⁻¹, 2.2 km/s, 8.8 ps, 1.2%; branch 1 at q = (1/9, 1/9, 0), ×2, 11 cm⁻¹, 1.8 km/s, 13 ps, 1.1%; branch 3 at q = (0, 1/9, 0), ×2, 29 cm⁻¹, 4.6 km/s, 2.0 ps, 1.0%. The modes nearest Γ also stand for the longer waves that the mesh misses, so their shares, and those of the lowest frequencies, depend on the mesh. The four-phonon rates are sampled at random, so the lifetime and share of a mode that is scattered mostly that way can be far off.", "It would be 29% higher without four-phonon scattering, the same with one isotope of each element, and 1% lower by relaxation times, which treat every collision as resisting the flow. Tunnelling between modes gives 56% of it, or 0.65 W/(m K), which is left out of the shares of the heat above. Our own correction for the longest sound waves, which phono3py's mesh samples poorly, gives 5% of the conductivity. In grains of 100 nm, whose walls scatter every phonon, it is 1.13 W/(m K), or 97% as much. That includes 0.65 W/(m K) of tunnelling, which was calculated again with the walls' scattering added to the modes' widths. Of the heat in those grains, tunnelling aside, half is carried below 66 cm⁻¹ and nine tenths below 359, and the lowest three branches carry 47%. With tunnelling, the conductivity within such a grain is 1.09 W/(m K) along a, 1.22 along b and 1.01 along c. Tunnelling isn't calculated again for the mean values without four-phonon scattering and with one isotope of each element, but is held at 0.65 W/(m K).", "By the fitted force constants, the lowest optical mode at Γ is 47 cm⁻¹, with 85% of its kinetic energy on F (26% on F8 and 16% on F3) and 15% on Ag; and the lowest mode of the waves that double the cell, at q = (1/2, 0, 1/2), is 21 cm⁻¹, with 88% of its kinetic energy on F (25% on F3 and 16% on F8). Under 40 cm⁻¹ the fit can be off by tens of cm⁻¹, and can hide a weak instability. A mode can be low because its atoms are heavy, so these shares needn't show which atom is held most loosely.", "At 300 K its phonons are strongly damped. Heat then also shifts their frequencies, which is left out, and can change the value by a third or more.", "A separate calculation of its harmonic spectrum, by frozen waves, found no imaginary mode at its own wavevectors.", "The remaining notes are on the crystal's structure and ground state.", "The crystal's relaxation began in space group C2/m with 19 atoms in the primitive cell, and didn't keep that symmetry.", "Without a U, the gap in r²SCAN of a compound with moments on an open d shell can be several times too narrow."]}, "run_times": {"this_property": ["Drawing of randomly displaced supercells: 5 s on 4 vCPUs (AMD EPYC).", "r²SCAN single point, 73 runs (spin-polarised): from 26 s (114 atoms, 3 k-points) to 3.6 min (190 atoms, 2×2×2 k-mesh) on 16 vCPUs, summing to 1.9 h.", "r²SCAN single point (152 atoms, 4 k-points, spin-polarised): 8.7 min on 16 vCPUs (AMD EPYC).", "PBEsol+U single point, 3 runs (38 atoms, spin-polarised): from 7 s (16 k-points) to 45 s (96 k-points) on 16 vCPUs (AMD EPYC), summing to 63 s.", "PBEsol+U search for the lowest filling of the orbitals (38 atoms, 8 k-points, spin-polarised, light settings): 94 s on 4 vCPUs (AMD EPYC).", "PBEsol+U relaxation (38 atoms, 16 k-points, spin-polarised, 8 steps): 33 s on 16 vCPUs (AMD EPYC).", "PBEsol+U single point with band energies, 3 runs (38 atoms, 96 k-points, spin-polarised): from 50 s (bands at 15 k-points) to 77 s (bands at 85 k-points) on 16 vCPUs (AMD EPYC), summing to 3.1 min.", "PBEsol+U DFPT permittivity and Born charges with their ground state (38 atoms, 45 k-points, further k-points of its own for the field's response, spin-polarised): 2.8 min on 16 vCPUs (AMD EPYC).", "phono3py and FourPhonon, phonon Boltzmann transport with three-phonon scattering and randomly sampled four-phonon processes, after a fit of force constants to given forces (19 atoms, 405 three-phonon q-points): 15 min on 16 vCPUs (AMD EPYC).", "Together these used 39 vCPU-hours."]}}